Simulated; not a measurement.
{"material": "amorphous Y₉₃Hf₇ oxide", "family": "amorphous high-κ oxides", "design": {"base": "Y", "second": "Hf", "second_percent": 7, "third": null, "third_percent": 0, "fourth": null, "fourth_percent": 0, "nitrogen": 0}, "nominal_atomic_percent": {"Hf": 2.76, "O": 60.55, "Y": 36.69}, "method": "One cell of this glass, which learned potentials quenched from the melt and DFT then relaxed. One cell's values scatter about the glass's. Springs kept the hot anions from pairing. So fast a quench leaves more disorder than a real glass has, and the composition may really crystallise or unmix. VASP then calculated the cells in r²SCAN+rVV10 at one k-point, without spin. A cell counts as relaxed if no force is over 0.15 eV/Å. A learned potential proposes how the ions follow a strain or a field, and directions in which it slides are pinned. That can leave one cell's modulus a fifth too high. The moduli are Voigt's averages, an upper bound. Neighbours are counted within 1.32 times the cation's usual distance to its three nearest anions, and their means are over the cations. The mean bond length averages each kind of bond's median. The formation energy is from the elements' crystals and molecules, whose runs had their own cutoff and k-meshes, with no correction. The electrons' responses are plain r²SCAN's. The spectrum is of independent electrons on a finer mesh, with the empty bands raised by HSE06's shift. Tauc's line is fitted where α is 30,000 to 200,000 per cm, and no gap is given where it ends well below the cells' lowest transitions. The index is at 633 nm, from ε∞ in a finite field, with that spectrum's dispersion.", "check_against_measurements": {"summary": "Against measurements on dense films and bulk glasses of oxides and oxynitrides, this method's mean error, and its root-mean-square error in a change, were: density 1% low and 5% (45 cases); Young's modulus 18% low and 21% (29 cases); index 1% high and 3% (34 cases); dielectric constant κ 3% low and 37% (76 cases); Tauc gap 13% low and 23% (31 cases, and 1 with no value). Over amorphous materials of all sorts, they were 1% high and 2% for 50 bond lengths, and 1% high and 13% for 53 coordination numbers. No formation energy or thermal conductivity was compared.", "properties": {"density": {"bar": "met", "least_change_taken_as_resolved": "12%"}, "Young's modulus": {"bar": "missed, with an error in a change of 21% (23% among films), against a bar of 11% and 64% for predicting no change", "least_change_taken_as_resolved": "26%"}, "refractive index": {"bar": "missed, with an error in a change of 4.1% among films, against a bar of 3.5% and 19% for predicting no change", "least_change_taken_as_resolved": "7%"}, "dielectric constant κ": {"bar": "missed, with an error in a change of 37% (45% among films), against a bar of 15% and 90% for predicting no change", "least_change_taken_as_resolved": "57%"}, "Tauc gap": {"bar": "missed, with an error in a change of 23%, against a bar of 9% and 39% for predicting no change", "least_change_taken_as_resolved": "26%"}, "mean bond length": {"bar": "missed, with an error in a change of 2.7% among films, against a bar of 2% and 22% for predicting no change", "least_change_taken_as_resolved": "4%"}, "mean coordination number": {"bar": "missed, with an error in a change of 13% (15% among films), against a bar of 10% and 69% for predicting no change", "least_change_taken_as_resolved": "17%"}}}, "atoms_in_the_cell": {"Hf": 3, "O": 60, "Y": 36}, "density_g_per_cm3": 5.484, "youngs_modulus_gpa": 114.783, "mean_coordination": 6.0, "mean_bond_length_angstrom": 2.264, "formation_energy_ev_per_atom": -3.809, "static_dielectric_constant": 21.737, "refractive_index": 2.001, "tauc_gap_ev": 5.278, "bulk_modulus_gpa": 98.413, "shear_modulus_gpa": 43.957, "electronic_dielectric_constant": 3.888, "hse06_gap_between_levels_at_gamma_ev": 5.028, "failures": [], "structure_from_the_learned_potential": {"cubic_cell_side_angstrom": 11.238, "positions_angstrom": {"Hf": [[6.878, 9.723, 9.336], [10.651, 8.336, 2.89], [5.268, 8.912, 4.411]], "O": [[9.595, 6.824, 3.678], [6.313, 5.363, 6.068], [10.024, 9.702, 4.332], [0.35, 6.283, 7.358], [0.832, 0.959, 6.123], [7.67, 2.971, 10.273], [3.749, 7.748, 3.562], [5.32, 2.028, 9.209], [2.862, 0.086, 8.804], [7.215, 10.442, 4.19], [0.818, 2.55, 8.41], [2.131, 8.441, 10.644], [0.636, 4.593, 2.838], [1.926, 10.618, 3.428], [1.958, 5.193, 5.245], [8.251, 11.229, 9.693], [10.7, 1.65, 3.411], [10.749, 8.246, 9.785], [9.201, 2.831, 8.012], [2.813, 6.609, 8.404], [0.057, 2.343, 0.451], [8.557, 0.588, 6.324], [2.251, 2.26, 2.619], [6.512, 2.669, 6.566], [8.911, 6.114, 6.35], [11.065, 11.105, 9.628], [5.57, 5.842, 9.362], [4.729, 10.192, 2.674], [0.68, 4.954, 10.426], [9.375, 4.684, 0.905], [6.25, 10.899, 7.658], [9.866, 7.722, 1.074], [6.338, 5.129, 0.959], [4.745, 4.801, 3.542], [5.513, 2.032, 4.05], [10.569, 9.784, 7.125], [8.139, 2.061, 2.213], [5.856, 10.748, 10.895], [0.832, 7.752, 4.612], [7.9, 4.286, 3.923], [5.46, 2.211, 0.853], [3.125, 2.167, 5.264], [2.405, 0.016, 0.536], [3.375, 3.799, 7.446], [2.102, 9.269, 6.934], [5.153, 8.671, 8.882], [6.466, 7.728, 2.915], [6.888, 8.193, 5.531], [8.97, 5.736, 9.627], [4.649, 8.163, 0.736], [10.658, 10.207, 1.789], [8.152, 10.672, 1.322], [7.622, 8.536, 10.852], [4.552, 10.675, 5.344], [4.472, 8.037, 6.218], [10.36, 3.797, 5.17], [1.17, 7.818, 2.014], [2.909, 5.781, 1.12], [2.954, 2.849, 10.599], [7.904, 8.47, 8.034]], "Y": [[10.875, 5.89, 5.296], [2.878, 9.26, 1.602], [8.17, 6.353, 0.295], [7.376, 1.221, 0.324], [5.561, 3.885, 10.339], [4.721, 3.85, 5.602], [3.999, 7.254, 10.089], [0.799, 0.676, 2.007], [7.283, 1.667, 8.386], [6.372, 9.412, 1.413], [6.307, 3.393, 2.588], [2.111, 6.218, 3.286], [4.207, 0.92, 10.703], [1.668, 4.748, 8.435], [1.119, 2.918, 4.511], [9.705, 7.123, 8.211], [2.634, 1.8, 7.324], [0.564, 6.994, 0.038], [9.804, 3.787, 10.196], [8.338, 3.923, 6.212], [6.15, 6.999, 7.439], [4.905, 6.367, 2.046], [1.25, 1.372, 10.192], [10.41, 0.95, 7.548], [7.561, 6.433, 4.409], [2.438, 7.163, 6.367], [1.815, 3.833, 0.975], [0.793, 10.08, 5.347], [3.725, 0.826, 3.57], [6.406, 0.724, 5.522], [9.631, 9.764, 11.087], [8.99, 0.16, 3.166], [4.182, 9.957, 7.407], [1.078, 9.478, 8.891], [9.717, 3.625, 2.768], [8.555, 9.623, 6.072]]}}, "structure_relaxed_by_dft": {"cubic_cell_side_angstrom": 11.245, "positions_angstrom": {"Hf": [[6.867, 9.739, 9.335], [10.615, 8.33, 2.88], [5.276, 8.929, 4.406]], "O": [[9.569, 6.808, 3.676], [6.362, 5.34, 6.15], [10.001, 9.697, 4.328], [0.398, 6.328, 7.367], [0.841, 0.925, 6.132], [7.661, 2.998, 10.284], [3.728, 7.773, 3.545], [5.324, 2.012, 9.239], [2.857, 0.084, 8.812], [7.172, 10.41, 4.178], [0.832, 2.554, 8.401], [2.11, 8.41, 10.629], [0.628, 4.598, 2.826], [1.921, 10.623, 3.423], [1.959, 5.201, 5.226], [8.251, 11.237, 9.692], [10.707, 1.662, 3.418], [10.734, 8.273, 9.796], [9.207, 2.809, 8.034], [2.945, 6.549, 8.359], [0.055, 2.347, 0.44], [8.59, 0.585, 6.24], [2.252, 2.266, 2.613], [6.531, 2.656, 6.573], [8.936, 6.138, 6.344], [11.065, 11.122, 9.607], [5.672, 5.888, 9.467], [4.717, 10.21, 2.669], [0.708, 4.958, 10.431], [9.365, 4.709, 0.892], [6.267, 10.9, 7.642], [9.808, 7.741, 1.066], [6.337, 5.115, 0.987], [4.925, 4.877, 3.626], [5.513, 2.047, 4.056], [10.549, 9.737, 7.125], [8.163, 2.073, 2.205], [5.869, 10.762, 10.901], [0.805, 7.763, 4.584], [7.932, 4.256, 3.962], [5.472, 2.208, 0.868], [3.131, 2.181, 5.263], [2.39, 0.015, 0.534], [3.395, 3.785, 7.455], [2.095, 9.256, 6.935], [5.134, 8.691, 8.895], [6.453, 7.75, 2.934], [6.879, 8.174, 5.541], [9.049, 5.753, 9.607], [4.648, 8.174, 0.749], [10.659, 10.216, 1.797], [8.153, 10.692, 1.338], [7.6, 8.553, 10.858], [4.549, 10.696, 5.348], [4.479, 8.063, 6.209], [10.397, 3.805, 5.203], [1.124, 7.815, 1.985], [2.936, 5.757, 1.162], [2.958, 2.846, 10.613], [7.887, 8.473, 8.044]], "Y": [[10.878, 5.909, 5.304], [2.864, 9.262, 1.618], [8.117, 6.35, 0.22], [7.382, 1.228, 0.326], [5.555, 3.882, 10.37], [4.765, 3.83, 5.626], [4.004, 7.26, 10.114], [0.788, 0.682, 2.01], [7.276, 1.674, 8.405], [6.376, 9.426, 1.421], [6.34, 3.403, 2.6], [2.079, 6.25, 3.269], [4.206, 0.916, 10.732], [1.691, 4.748, 8.438], [1.129, 2.936, 4.513], [9.729, 7.173, 8.188], [2.643, 1.793, 7.319], [0.498, 6.99, 0.024], [9.814, 3.786, 10.2], [8.365, 3.925, 6.235], [6.135, 7.014, 7.466], [4.915, 6.377, 2.062], [1.254, 1.367, 10.186], [10.411, 0.949, 7.533], [7.521, 6.4, 4.42], [2.459, 7.153, 6.359], [1.805, 3.835, 0.968], [0.776, 10.063, 5.339], [3.726, 0.83, 3.569], [6.414, 0.721, 5.514], [9.614, 9.775, 11.098], [8.987, 0.17, 3.193], [4.172, 9.963, 7.403], [1.07, 9.486, 8.89], [9.731, 3.652, 2.766], [8.538, 9.607, 6.066]]}}, "run_times": ["melt and quench on the learned potential PET-MAD-S 1.6 (with VASP's single points, to correct its pressure), 6 runs (99 to 101 atoms): 5,969 to 13,227 s each on 4 vCPUs (AMD EPYC).", "r²SCAN+rVV10 relaxation in VASP, 6 runs (99 to 101 atoms): 401 to 1,537 s each on 16 vCPUs (AMD EPYC, Intel Xeon).", "r²SCAN response to a field in VASP, 4 runs (99 to 101 atoms): 1,137 to 1,834 s each on 16 vCPUs (AMD EPYC, Intel Xeon).", "r²SCAN+rVV10 force constants in VASP, 4 runs (99 to 101 atoms): 628 to 1,070 s each on 16 vCPUs (AMD EPYC).", "r²SCAN+rVV10 elastic constants in VASP, 6 runs (99 to 101 atoms): 785 to 1,728 s each on 16 vCPUs (AMD EPYC, Intel Xeon).", "HSE06 levels in VASP, 4 runs (99 to 101 atoms): 307 to 509 s each on 16 vCPUs (AMD EPYC, Intel Xeon).", "r²SCAN optical spectrum in VASP, 4 runs (99 to 101 atoms): 709 to 1,330 s each on 16 vCPUs (AMD EPYC)."]}